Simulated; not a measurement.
{"material": "amorphous Si₁₁Se₈₉", "nominal_atomic_percent": {"Se": 89.0, "Si": 11.0}, "how_its_cells_were_made": "A learned potential (a NEP) cooled 6 melts of about 100 atoms (starting temperature 1200 K) at 0.7 K/ps, under 0.3 GPa, and another, PET-MAD, annealed them. VASP, in r²SCAN+rVV10 without spin, then relaxed each glass's atoms and volume at 0 K. The melts were cooled under a load, which was chosen to bring six trial glasses near their measured densities. So fast a quench leaves more disorder than a real glass has, and the composition may really crystallise or unmix.", "cell": "Number 3 of 6. One cell's values scatter about the glass's.", "atoms_in_the_cell": {"Se": 89, "Si": 11}, "structure": {"method": "A learned potential's quench, last relaxed in r²SCAN+rVV10 by our DFT code.", "cubic_cell_side_angstrom": 14.581, "positions_angstrom": {"Se": [[0.1, 6.51, 11.39], [7.1, 5.92, 9.84], [10.41, 8.3, 5.06], [1.12, 5.97, 13.45], [9.37, 5.39, 3.56], [4.19, 11.1, 4.05], [9.25, 0.1, 2.68], [9.15, 1.25, 6.12], [10.98, 10.93, 2.02], [8.56, 7.56, 12.87], [0.83, 9.8, 6.02], [6.23, 9.49, 0.43], [11.69, 4.68, 10.56], [11.07, 5.11, 7.05], [12.24, 8.15, 8.23], [3.16, 1.01, 0.09], [8.56, 10.72, 8.43], [4.62, 3.47, 8.75], [14.26, 3.15, 3.35], [6.11, 2.78, 1.55], [4.21, 12.46, 11.61], [3.87, 13.69, 8.66], [11.7, 8.66, 1.92], [4.17, 0.98, 3.63], [10.19, 11.02, 14.37], [6.75, 5.87, 0.85], [6.54, 11.92, 8.77], [14.55, 3.4, 6.63], [9.4, 2.65, 0.55], [3.56, 9.85, 8.2], [2.19, 14.27, 3.71], [8.8, 7.41, 10.53], [11.35, 9.49, 11.34], [11.66, 1.54, 8.45], [13.28, 8.89, 0.16], [13.65, 11.8, 12.64], [6.13, 11.87, 5.05], [2.73, 1.37, 11.17], [7.77, 13.02, 1.94], [9.63, 3.49, 10.84], [8.42, 4.14, 8.98], [0.03, 9.29, 3.84], [14.33, 5.47, 2.45], [3.27, 6.67, 9.13], [4.16, 8.74, 4.46], [4.02, 5.13, 3.69], [13.72, 11.22, 8.89], [4.96, 0.24, 6.79], [13.22, 1.37, 11.57], [0.39, 3.3, 8.97], [2.66, 9.12, 1.24], [14.0, 1.19, 6.04], [6.2, 1.92, 7.76], [10.72, 4.09, 5.0], [13.1, 6.4, 6.99], [7.86, 8.61, 7.67], [12.11, 5.04, 13.99], [4.6, 4.01, 12.54], [13.63, 13.4, 3.21], [7.91, 11.35, 3.58], [2.62, 6.51, 6.87], [11.45, 9.72, 6.58], [7.7, 7.95, 1.47], [2.64, 12.05, 7.6], [12.19, 5.75, 1.74], [7.26, 5.07, 4.61], [11.58, 13.23, 6.51], [14.44, 13.45, 9.35], [6.61, 1.15, 10.82], [10.86, 13.05, 10.41], [6.89, 0.57, 13.12], [5.48, 8.98, 11.24], [7.94, 1.45, 4.11], [1.36, 14.48, 5.89], [8.07, 8.72, 5.36], [2.44, 9.77, 13.65], [1.62, 7.89, 10.27], [12.27, 13.58, 1.24], [12.97, 1.16, 0.63], [7.83, 11.38, 12.23], [9.17, 1.0, 13.46], [12.52, 12.01, 4.7], [1.18, 10.68, 2.38], [4.05, 11.6, 13.77], [9.25, 13.53, 6.59], [2.74, 4.3, 1.88], [12.25, 2.44, 2.49], [0.9, 3.64, 13.71], [9.81, 4.75, 14.14]], "Si": [[6.05, 4.77, 2.72], [6.01, 11.18, 10.88], [7.06, 9.32, 12.87], [4.71, 2.49, 10.82], [12.43, 11.4, 10.76], [12.11, 10.27, 13.37], [12.89, 2.85, 9.84], [3.88, 2.3, 1.82], [2.87, 2.63, 13.06], [2.84, 8.75, 6.32], [12.48, 14.55, 9.91]]}}, "density": {"method": "The volume that VASP's r²SCAN+rVV10 gave after the learned potential's quench.", "known_error": "It was about 4% under the measured density in 32 chalcogenide glasses and films.", "g_per_cm3": 3.93}, "thermal_conductivity": {"method": "Calculated by the harmonic theory of Allen and Feldman, in r²SCAN+rVV10 without spin, by our plane-wave PAW DFT code. That relaxed the cell's atoms again at its volume, to 0.003 eV/Å, and found its force constants by perturbation theory, at 300 eV and Γ. They were interpolated to 4×4×4 wavevectors, with the long-ranged forces of the Born charges. A mode's diffusivity sums its couplings to the others by the heat flux, and we gave that sum's delta function a Gaussian's standard deviation of 0.38 meV, which is four spacings of the lower half of the modes. The modes have Bose–Einstein statistics, and the structure is frozen at every temperature. Anharmonicity, the long free paths of sound waves, any electrons' heat and a film's interfaces are left out.", "known_error": "It usually reads low, and it failed its check on changes. For about 35 chalcogenide glasses and films at room temperature, it gave a median of about 0.75 of the measured value, and 0.6 to 1.15 for eight in ten. Most bulk selenides read about 0.7, as did Ge₂Sb₂Te₅, the best-measured film, while one laboratory's films and two Te-rich glasses mostly read high. It followed the changes among bulk Ge–Ga–Se glasses, but among like tellurides it did worse than assuming none. Other temperatures are unchecked, and many such glasses soften or crystallise below 600 K.", "at_300_k_w_per_m_k": 0.121, "along_x_y_and_z_at_300_k_w_per_m_k": [0.104, 0.123, 0.138], "by_temperature_w_per_m_k": {"100 K": 0.112, "150 K": 0.117, "200 K": 0.12, "250 K": 0.121, "300 K": 0.121, "400 K": 0.122, "500 K": 0.123, "600 K": 0.123}}, "dielectric_response": {"method": "Perturbation theory in r²SCAN+rVV10 by our DFT code, on one shifted k-point, with the ions' part from the harmonic modes at Γ. One soft mode can dominate that part in a cell.", "known_error": "These weren't checked against measurements, and defect levels in a quenched cell's gap can inflate them. In 99 chalcogenide cells the electronic constant was a median 6% above that of a method in VASP, and the static one 9%.", "electronic_dielectric_constant": 6.4, "static_dielectric_constant": 7.84, "mean_born_charges_e": {"Se": -0.28, "Si": 2.26}}, "run_times": ["r²SCAN+rVV10 relaxation, perturbation theory with a field and Allen–Feldman sums in our DFT code (100 atoms): 1,171 s on 16 vCPUs (AMD EPYC)."]}